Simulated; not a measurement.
{"formula": "NaGaHfBr6", "space_group": "P-31c", "property": "Bader charges", "method": {"name": "r²SCAN+rVV10, with Bader's analysis of the density", "program": "our DFT code", "known_error": "In our tests on over 100 crystals, our DFT code's and VASP's mean charges of an element differed by 0.01 e in the median, and by about 0.3 e at most, in perchlorates, where our DFT code's match a calculation with all the electrons."}, "notes": ["A Bader charge is not an oxidation state: in a salt it's usually smaller, and in an alloy it also counts how the atoms share the space.", "Our own script averages the atoms' charges, and gives any maximum of the density on a bond between two like atoms of a non-metal or metalloid to those atoms.", "The values leave out spin–orbit coupling.", "The remaining notes are on the crystal's structure and ground state.", "The gap of a halide in r²SCAN+rVV10 is typically 25 to 35% too narrow, by our tests."], "structure": {"cell": {"a": 7.153, "c": 12.713}, "sites": [["Na", "2c", "1/3", "2/3", 0.25], ["Ga", "2b", 0, 0, 0], ["Hf", "2d", "2/3", "1/3", 0.25], ["Br", "12i", 0.0305, 0.3752, 0.6302]], "relaxed_in": "r²SCAN+rVV10", "starting_structure": "a calculated one from the Alexandria database"}, "values": {"mean_charges_e": {"Na": 0.87, "Ga": 0.72, "Hf": 2.32, "Br": -0.65}, "mean_basin_volumes_Å3": {"Na": 9.3, "Ga": 23.9, "Hf": 12.6, "Br": 38.8}}, "ground_state": {"method": "r²SCAN+rVV10", "program": "our DFT code", "energy_above_hull_meV_per_atom": 46, "magnetic_order": "none"}, "run_times": {"this_property": ["Our DFT code, r²SCAN+rVV10 single point with Bader charges (18 atoms, 75 k-points): 44 s on 4 vCPUs (Intel Xeon)."]}}